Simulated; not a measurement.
{"formula": "SrMnO3", "space_group": "C2/c", "property": "Bader charges", "method": {"name": "r²SCAN+U (U = 1.7 eV on Mn), with Bader's analysis of the density", "program": "our DFT code", "known_error": "In our tests on over 100 crystals, our DFT code's and VASP's mean charges of an element differed by 0.01 e in the median, and by about 0.3 e at most, in perchlorates, where our DFT code's match a calculation with all the electrons."}, "notes": ["A Bader charge is not an oxidation state: in a salt it's usually smaller, and in an alloy it also counts how the atoms share the space.", "Our own script averages the atoms' charges, and gives any maximum of the density on a bond between two like atoms of a non-metal or metalloid to those atoms.", "The remaining notes are on the crystal's structure and ground state.", "In our tests on oxides, the gap in r²SCAN with a U missed measured ones by 0.5 eV on average, and was about as often too wide as too narrow.", "r²SCAN+U can choose the wrong magnetic order, or give one to a crystal that really has none."], "values": {"mean_charges_e": {"Sr": 1.67, "Mn": 1.9, "O": -1.19}, "mean_basin_volumes_Å3": {"Sr": 16.6, "Mn": 6.5, "O": 13.1}}, "structure": {"cell": {"a": 5.525, "b": 9.445, "c": 4.849, "beta": 99.3}, "sites": [["Sr", "4e", 0, 0.3323, 0.25], ["Mn", "4a", 0, 0, 0], ["O", "4e", 0, 0.8455, 0.25], ["O", "8f", 0.2318, 0.0771, 0.2963]], "relaxed_in": "r²SCAN+U (U = 1.7 eV on Mn)", "starting_structure": "a calculated one from the Alexandria database"}, "ground_state": {"method": "r²SCAN+U", "program": "our DFT code", "energy_above_hull_meV_per_atom": 45, "magnetic_order": "antiferromagnetic"}, "notes_on_the_results": {"notes": ["The remaining notes are on the crystal's structure and ground state.", "The crystal lies 45 meV per atom above another structure of this formula, one from the Materials Project in space group C222_1."]}, "run_times": {"this_property": ["Our DFT code, r²SCAN+U single point with Bader charges (20 atoms, 144 k-points, spin-polarised): 34 s on 16 vCPUs (AMD EPYC)."]}}